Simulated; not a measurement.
{"formula": "MnCoB3", "space_group": "Cmcm", "property": "magnetic ground state among collinear orders", "method": {"name": "r²SCAN", "program": "dft", "known_error": "On metals of V to Ni other than oxides and halides in our tests, it told rightly whether a magnet has a net moment or is an antiferromagnet in 82 of 96, made strong magnets' net moments 14% too large on average, and gave moments to 13 of 22 that have no magnetic order. Its competing phases and elements may have used one too. Put on one zero, their energies agreed within 0.13 meV per atom in nine of ten, but about one magnetic run in fifty ended in another state."}, "notes": ["The moments are spins alone, and a site's is that within a sphere whose radius is about 0.4 of its atom's shortest bond.", "r²SCAN puts the magnetic metals Cr, Fe and Co too low in energy beside many of their compounds, so one that has been made can seem unstable, most of all where that element is among its competing phases.", "r²SCAN can give a metal moments that are too large, or that the real one lacks, and can choose the wrong order."], "caution": "Some of these results are doubtful; see the notes after them.", "values": {"magnetic_order": "antiferromagnetic", "kind_of_order_is_decided_in_this_method": true, "net_moment_μB_per_formula_unit": 0.0, "site_moments_μB": {"Mn": [2.59, -2.59], "Co": [0.47, -0.47]}, "list_of_orders": [{"order": "the ground state's order (spins opposed in 1/3 of the Mn–Mn pairs at 2.96 Å, all at 4.18 Å and half at 6.48 Å)", "energy_meV_per_magnetic_atom": -85}, {"order": "parallel spins", "energy_meV_per_magnetic_atom": 0}, {"order": "spins opposed in none of the Mn–Mn pairs at 2.96 Å, none at 4.18 Å and all at 6.48 Å", "energy_meV_per_magnetic_atom": 20}, {"order": "spins opposed in 2/3 of the Mn–Mn pairs at 2.96 Å, half at 4.18 Å and half at 6.48 Å", "energy_meV_per_magnetic_atom": 25}]}, "structure": {"cell": {"a": 2.955, "b": 17.491, "c": 2.979}, "sites": [["Mn", "4c", 0, 0.0741, 0.25], ["Co", "4c", 0, 0.7953, 0.25], ["B", "4c", 0, 0.3756, 0.25], ["B", "4c", 0, 0.4749, 0.25], ["B", "4c", 0, 0.679, 0.25]], "relaxed_in": "r²SCAN", "starting_structure": "a calculated one from the Alexandria database"}, "ground_state": {"method": "r²SCAN", "program": "dft", "energy_above_hull_meV_per_atom": 28}, "notes_on_the_results": {"notes": ["By their coarse meshes of k-points, the list's energies can be several meV off.", "Spins are opposed in all of the Mn–Mn pairs at 2.96 Å and in none at 2.98 Å. The spins form alternating (110) layers, 2.9 Å apart.", "This is the lowest state found from 14 collinear starts. The list's distances and energies, per Mn, are from rougher runs with fewer k-points, on the structure relaxed from parallel spins. With the two compared states relaxed and with the full k-points, this state lies 94 meV per Mn below parallel spins. The list leaves out further states, from +67 up."]}}